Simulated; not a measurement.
{"formula": "C13H16N2O3", "space_group": "P-1", "property": "band gap under pressure", "method": {"name": "r²SCAN+rVV10, from cells of slightly less and more volume with the shape and atoms relaxed, at 0 K", "program": "dft", "known_error": "In our tests of r²SCAN on nine mostly stiff crystals without moments, the gap's dE/d ln V was on average 1.0 eV from the measured one and its dE/dP 7 meV per GPa, though a soft crystal's error per GPa can be many times that."}, "notes": ["Its molecules, chains or layers are only weakly bound to one another, so the modulus, and any slope per GPa, is rough.", "The remaining notes are on the crystal's structure and ground state.", "In a crystal of molecules, the gap in r²SCAN+rVV10 was typically 35 to 45% narrower than by G₀W₀ in our tests."], "caution": "Some of these results are doubtful; see the notes after them.", "structure": {"cell": {"a": 7.74, "b": 7.782, "c": 11.167, "alpha": 95.42, "beta": 107.03, "gamma": 113.66}, "sites": [["C", "2i", 0.0302, 0.1979, 0.4137], ["C", "2i", 0.0297, 0.0435, 0.3416], ["C", "2i", 0.1273, 0.6892, 0.2898], ["C", "2i", 0.1578, 0.0968, 0.7678], ["C", "2i", 0.1352, 0.5482, 0.2091], ["C", "2i", 0.178, 0.0186, 0.8893], ["C", "2i", 0.2094, 0.3408, 0.5156], ["C", "2i", 0.2186, 0.8812, 0.2841], ["C", "2i", 0.2346, 0.5972, 0.1219], ["C", "2i", 0.3211, 0.9333, 0.1998], ["C", "2i", 0.3283, 0.7916, 0.119], ["C", "2i", 0.3802, 0.1609, 0.4615], ["C", "2i", 0.3839, 0.311, 0.5378], ["H", "2i", 0.0415, 0.9805, 0.9128], ["H", "2i", 0.0466, 0.6487, 0.3552], ["H", "2i", 0.0624, 0.3984, 0.2133], ["H", "2i", 0.123, 0.6598, 0.5745], ["H", "2i", 0.1593, 0.2374, 0.7862], ["H", "2i", 0.1271, 0.3252, 0.0176], ["H", "2i", 0.2, 0.8895, 0.8743], ["H", "2i", 0.2872, 0.1171, 0.7399], ["H", "2i", 0.3068, 0.1251, 0.9722], ["H", "2i", 0.2789, 0.4974, 0.9641], ["H", "2i", 0.3416, 0.5679, 0.7503], ["H", "2i", 0.3954, 0.0837, 0.1967], ["H", "2i", 0.4052, 0.8303, 0.0516], ["H", "2i", 0.5136, 0.1407, 0.4714], ["H", "2i", 0.5244, 0.412, 0.614], ["H", "2i", 0.4816, 0.4198, 0.1302], ["O", "2i", 0.1448, 0.7889, 0.6147], ["O", "2i", 0.2068, 0.4836, 0.5801], ["O", "2i", 0.4027, 0.6093, 0.8449], ["N", "2i", 0.2076, 0.0291, 0.3655], ["N", "2i", 0.248, 0.4569, 0.043]], "relaxed_in": "r²SCAN+rVV10", "starting_structure": "a measured one from the Crystallography Open Database"}, "values": {"gap_slope_with_pressure_meV_per_GPa": -88.7, "gap_slope_with_log_volume_eV": 1.3, "least_direct_gap_slope_with_log_volume_eV": 0.9, "hydrostatic_bulk_modulus_GPa": 14.6}, "ground_state": {"method": "r²SCAN+rVV10", "program": "dft", "energy_above_hull_meV_per_atom": 154, "band_gap_eV": 3.26, "magnetic_order": "none"}, "notes_on_the_results": {"notes": ["With 2% less and more volume (steps of 0.02 in ln V), and the shape and atoms relaxed, the pressure changes by +0.32 and −0.27 GPa, which is a bulk modulus of 14.6 GPa. Each 1% of volume changes a by 0.43%, b by 0.37% and c by 0.26%, and the angles too.", "The r²SCAN+rVV10 gap changes by −28 meV when squeezed and by +24 meV when stretched, so dE/d ln V is 1.30 eV and dE/dP is −88.7 meV per GPa.", "The least direct gap changes by −18 meV when squeezed and by +18 meV when stretched, so its dE/d ln V is 0.90 eV and its dE/dP is −61.1 meV per GPa.", "A slope of under 1 eV in the volume is within the method's error, so even its sign is unsure.", "The remaining notes are on the crystal's structure and ground state.", "Its volume ends 8% smaller than in the measured structure from which it began. The calculation leaves out thermal and zero-point expansion."]}, "run_times": {"this_property": ["r²SCAN+rVV10 relaxation in a fixed cell, 11 runs (68 atoms, 80 k-points): from 29 s (1 step) to 3.0 min (9 steps) on 16 vCPUs (Intel Xeon), summing to 21 min.", "r²SCAN+rVV10 single point with band energies, 3 runs (68 atoms, 18 k-points, bands at 37 k-points): 22 to 31 s each on 16 vCPUs (Intel Xeon), summing to 76 s.", "Together these used 5.9 vCPU-hours."]}}